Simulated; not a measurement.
{"formula": "Zr3TaFe4", "space_group": "P4/mmm", "property": "magnetic moments under pressure", "method": {"name": "r²SCAN, from cells of slightly less and more volume with the shape and atoms relaxed, at 0 K", "program": "dft", "known_error": "In our tests of r²SCAN on three strongly magnetic metals, the net moment's fall with pressure was within 12% of the measured one in two of them, but three times too small in YFe₂, and in 29 crystals whose d ln m/d ln V was 1 or more, another meta-GGA found no magnetic order in half, and typically differed by a factor of two in the rest."}, "notes": ["The values leave out spin–orbit coupling.", "The remaining notes are on the crystal's structure and ground state.", "r²SCAN puts the magnetic metals Cr, Fe and Co too low in energy beside many of their compounds, so one that has been made can seem unstable, most of all where that element is among its competing phases.", "r²SCAN can give a metal moments that are too large, or that the real one lacks, and can choose the wrong order."], "caution": "The crystal's structure or ground state is in some doubt; see the notes after the results.", "structure": {"cell": {"a": 3.132, "c": 12.758}, "sites": [["Zr", "1a", 0, 0, 0], ["Zr", "2g", 0, 0, 0.2521], ["Ta", "1b", 0, 0, 0.5], ["Fe", "2h", 0.5, 0.5, 0.1276], ["Fe", "2h", 0.5, 0.5, 0.386]], "relaxed_in": "r²SCAN", "starting_structure": "a calculated one from the Alexandria database"}, "values": {"log_moment_slope_with_log_volume": 2.31, "hydrostatic_bulk_modulus_GPa": 152}, "ground_state": {"method": "r²SCAN", "program": "dft", "energy_above_hull_meV_per_atom": 119, "magnetic_order": "antiferromagnetic"}, "notes_on_the_results": {"notes": ["With 2% less and more volume (steps of 0.02 in ln V), and the shape and atoms relaxed, in the same magnetic order, the pressure changes by +3.19 and −2.90 GPa, which is a bulk modulus of 152 GPa. Each 1% of volume changes a by 0.33% and c by 0.34%.", "The integral of the spin density's size, which is 0.89 μB per atom, changes by −4.49% when squeezed and by +4.76% when stretched, so d ln m/d ln V is 2.31.", "The remaining notes are on the crystal's structure and ground state.", "In its magnetic order, a distortion strains the crystal by up to 1.0%, which is averaged out in the structure that is given."]}, "run_times": {"this_property": ["r²SCAN relaxation in a fixed cell, 6 runs (16 atoms, 360 k-points, spin-polarised): from 42 s to 3.0 min (both of those: 3 steps) on 16 vCPUs, summing to 7.5 min."]}}